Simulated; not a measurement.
{"formula": "Mn4AuZnN2", "space_group": "Amm2", "property": "relaxed structure and formation energy", "method": {"name": "r²SCAN", "program": "dft", "known_error": "On magnetic metals in our tests, it missed measured formation enthalpies by 0.08 eV per atom and volumes by 2% on average. Its competing phases and elements may have used any of our builds. Put on one zero, their energies agreed within 0.13 meV per atom in nine of ten, but about one magnetic run in fifty ended in another state."}, "notes": ["A learned potential took the relaxation's first steps, and DFT finished it. No distortion of lower symmetry was looked for, except any that an order of spins or orbitals brings, so the crystal may be unstable against one.", "The values with spin–orbit coupling rest on a further run, with no atom moved and the spins started along c. All the others leave it out.", "The hull is built from a list of measured and predicted phases of these elements, in the same method. Most of those were relaxed by a learned potential and then loosely by DFT, which in a few left the potential's cell as it was.", "In our tests the cohesive energies of 22 transition metals missed by 0.4 eV per atom on average, and a compound carries its elements' errors in proportion.", "The states at the Fermi level are averaged over about 0.1 eV.", "A label such as Mn1 counts that element's sites, in the structure's order.", "Our list of phases has no other structure of this formula, so none was compared.", "r²SCAN can give a metal moments that are too large, or that the real one lacks, and can choose the wrong order.", "r²SCAN's large moments on Mn made several metals' volumes over 5% too large in our tests."], "structure": {"cell": {"a": 13.317, "b": 3.02, "c": 4.915}, "sites": [["Mn", "4c", 0.1684, 0, 0], ["Mn", "4c", 0.3404, 0, 0.3298], ["Au", "2a", 0, 0, 0.3381], ["Zn", "2b", 0.5, 0, 0.9848], ["N", "4c", 0.2542, 0, 0.6612]], "relaxed_in": "r²SCAN", "before_relaxation": {"source": "a calculated one from the Open Quantum Materials Database", "space_group": "P-6m2", "cell": {"a": 2.855, "c": 12.898}, "sites": [["Mn", "2g", 0, 0, 0.3381], ["Mn", "2h", "1/3", "2/3", 0.1737], ["Au", "1a", 0, 0, 0], ["Zn", "1d", "1/3", "2/3", 0.5], ["N", "2i", "2/3", "1/3", 0.2569]]}}, "values": {"formation_energy_eV_per_atom": -0.42, "energy_above_hull_meV_per_atom": 64, "cohesive_energy_eV_per_atom": 3.84, "band_gap_eV": 0.0, "states_at_fermi_level_per_eV_per_atom": 0.24, "unenhanced_sommerfeld_coefficient_mJ_per_K2_per_mol_of_atoms": 0.57, "density_g_per_cm3": 8.57, "volume_Å3_per_atom": 12.35, "magnetic_order": "antiferromagnetic", "kind_of_order_is_decided_in_this_method": true, "net_moment_μB_per_formula_unit": 0.0, "formation_energy_with_spin_orbit_eV_per_atom": -0.424, "band_gap_with_spin_orbit_eV": 0.0, "states_at_fermi_level_with_spin_orbit_per_eV_per_atom": 0.24, "dimensions_of_bonding": 3, "is_polar": true, "nearest_neighbours_Å": {"Mn–N": 1.99, "Mn–Zn": 2.72, "Mn–Au": 2.79}, "neighbours": {"Mn1": "3 N (1 at 2.02 and 2 at 2.05 Å), 3 Au (1 at 2.79 and 2 at 2.82 Å) and 9 Mn at 2.81 to 3.02 Å", "Mn2": "3 N (1 at 1.99 and 2 at 2.07 Å), 3 Zn at 2.72 Å and 9 Mn at 2.81 to 3.02 Å", "Au": "6 Mn (2 at 2.79 and 4 at 2.82 Å) and 6 Au (4 at 2.88 and 2 at 3.02 Å) [anticuboctahedron]", "Zn": "6 Mn at 2.72 Å and 6 Zn (4 at 2.88 and 2 at 3.02 Å) [anticuboctahedron]", "N": "6 Mn at 1.99 to 2.07 Å [NMn₆ octahedron, angles 86 to 95°]"}, "lowest_mixture_of_other_formulas": [{"formula": "Mn3N2", "space_group": "I4/mmm", "share_of_atoms": 0.417, "formation_energy_eV_per_atom": -0.585, "structure_is_from": "the Materials Project"}, {"formula": "Mn3AuN", "space_group": "Pm-3m", "share_of_atoms": 0.417, "formation_energy_eV_per_atom": -0.504, "structure_is_from": "the Materials Project"}, {"formula": "AuZn3", "space_group": "Pm-3n", "share_of_atoms": 0.167, "formation_energy_eV_per_atom": -0.18, "structure_is_from": "the Materials Project"}], "energy_above_that_mixture_meV_per_atom": 64}, "notes_on_the_results": {"notes": ["The crystal's relaxation began in space group P-6m2 with 8 atoms in the primitive cell, and didn't keep that symmetry.", "Through its 3 N, each Mn shares edges with 3 Mn, and corners with 9 Mn (Mn–N–Mn 90 to 179°). That count leaves out Au and Zn.", "The formation energy is relative to antiferromagnetic δ-Mn (lower in r²SCAN than its usual form), fcc Au, hcp Zn and N₂ molecules.", "Its electrons could fill whole bands, but these overlap the next by at least 1.46 eV."]}, "run_times": {"relaxation_and_ground_state": ["The learned potential PET-OMat, first guess at the structure, which DFT may not use (8 atoms): 7 s on 4 vCPUs (Intel Xeon).", "r²SCAN single point, 24 runs (spin-polarised): from 8 s (8 atoms, 128 k-points) to 79 s (16 atoms, 288 k-points, light settings) on 4 vCPUs, summing to 13 min.", "r²SCAN single point, 19 runs (16 atoms, spin-polarised): from 13 s (288 k-points, light settings) to 42 s (468 k-points) on 16 vCPUs, summing to 8.6 min.", "r²SCAN relaxation, 9 runs (spin-polarised): from 19 s (8 atoms, 507 k-points, 7 steps) to 80 s (16 atoms, 240 k-points, 10 steps) on 16 vCPUs, summing to 6.0 min.", "r²SCAN single point with band energies (16 atoms, 468 k-points, bands at 214 k-points, spin-polarised): 58 s on 16 vCPUs (Intel Xeon).", "r²SCAN single point with density of states (16 atoms, 120 k-points, 960-point k-mesh for the density of states, spin-polarised): 34 s on 16 vCPUs (Intel Xeon).", "r²SCAN+SOC single point with density of states (16 atoms, 120 k-points, 960-point k-mesh for the density of states): 2.2 min on 16 vCPUs (Intel Xeon).", "Together these used 5.8 vCPU-hours."]}}